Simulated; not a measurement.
{"formula": "Ni4AgIn", "space_group": "F-43m", "property": "electric field gradients and quadrupole couplings", "method": {"name": "r²SCAN", "program": "our DFT code", "known_error": "In our tests on 74 crystals, none a known magnet or with a U, 83 quadrupole couplings lay typically 10% from the measured ones, but small ones can be far off, and in four salts with nearly degenerate d orbitals Fe's Mössbauer splittings were mostly 1.6 to 3 times too large."}, "notes": ["The gradients are for atoms at rest. Vzz is the tensor's principal value of largest size. A coupling is the size of eQVzz/h, for the isotope's tabulated quadrupole moment Q (Stone, IAEA, INDC(NDS)-0833, 2021).", "Spin–orbit coupling is left out, which can move the gradients at and beside In. In our tests it moved some heavy elements' by next to nothing, and Bi's in Bi₂Se₃ by over half.", "The gradient at Ni is less sure than the known error says. In our repeats of gradients over 0.3 × 10²¹ V/m² that passed our other checks, our DFT code's and VASP's sizes differed by over a quarter at 17 of 48 sites of Ni and 12 of 44 of Ir, against 4% of all others.", "The gradients are those of the magnetic state, whose order, uneven filling of the orbitals or slight distortion can give a site a gradient or an asymmetry that the structure's symmetry forbids. Where it makes a site's atoms differ, the largest is given. An NQR line leaves out the hyperfine field of that order, which would split it."], "caution": "The crystal's structure or ground state is in some doubt; see the notes after the results.", "values": {"sites": {"Ni": {"Vzz_1e21_V_per_m2": -1.36, "asymmetry": 0.0, "Vzz_axis": "along ⟨111⟩", "isotope": "61Ni", "quadrupole_coupling_size_MHz": 5.33, "highest_NQR_line_MHz": 2.67}, "Ag": {"Vzz_1e21_V_per_m2": 0.0}, "In": {"Vzz_1e21_V_per_m2": 0.0}}}, "structure": {"cell": {"a": 6.801}, "sites": [["Ni", "16e", 0.6251, 0.6251, 0.6251], ["Ag", "4a", 0, 0, 0], ["In", "4c", 0.25, 0.25, 0.25]], "relaxed_in": "r²SCAN", "starting_structure": "a calculated one from the Alexandria database"}, "ground_state": {"method": "r²SCAN", "program": "our DFT code", "energy_above_hull_meV_per_atom": 128, "magnetic_order": "ferromagnetic", "kind_of_order_is_decided_in_this_method": false}, "notes_on_the_results": {"notes": ["Among the atoms of Ni, Vzz lies along 4 different directions.", "By Löwdin's projections, Ni's d orbitals hold 8.90 electrons, and dxy + dx²−y² − (dxz + dyz)/2 − dz² is +0.13, with z along the axis of Vzz. These counts move charge from anions to cations, so they compare only between sites with like neighbours, and to about 0.03 electron. A positive imbalance makes Vzz more positive, but uneven p orbitals, which aren't counted, often outweigh it.", "The remaining notes are on the crystal's structure and ground state.", "The magnetic order is undecided, since the lowest states are too close to rank with confidence. DFT often gives a metal weak moments that the real one lacks, so this one's may not be real."]}, "run_times": {"this_property": ["Our DFT code, r²SCAN single point with electric field gradients (6 atoms, 17×17×17 k-mesh, spin-polarised): 42 s on 16 vCPUs (Intel Xeon).", "Our DFT code, r²SCAN single point with electric field gradients (6 atoms, 13×13×13 k-mesh, spin-polarised): 38 s on 4 vCPUs (Intel Xeon).", "Our DFT code, r²SCAN single point (6 atoms, 10×10×10 k-mesh, spin-polarised): 31 s on 4 vCPUs (Intel Xeon).", "Together these used 16 vCPU-minutes."]}}